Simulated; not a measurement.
{"formula": "Cu2B2Se3S", "space_group": "C2", "property": "electronic permittivity and Born charges", "method": {"name": "HSE06 perturbation theory, with the ions held, on the structure from r²SCAN", "program": "dft", "known_error": "In our tests of HSE06 on 19 crystals without moments, the electronic permittivity was typically 2% from the measured one, and at worst 35% too low."}, "notes": ["Those differ slightly, which adds to the error of any difference between the runs, and can by itself fail a check.", "The indices and the reflectance, at normal incidence, hold well below the gap and above the vibrations, and the polarisability is by Clausius and Mossotti's relation. A single permittivity is a mean over directions, and the single index and the reflectance follow from the mean electronic permittivity. The principal indices are listed lowest first, and the birefringence is their spread.", "Tensors have x along a and y in the plane of a and b, and a Born tensor is that of the atom at its site's listed position, with a row for each direction of the field. An element's sites are numbered in the structure's order.", "The structure's stability wasn't tested in HSE06.", "The remaining notes are on the crystal's structure and ground state.", "r²SCAN puts Cu's and Ag's filled d levels too high, so such a compound's gap is typically 0.6 to 1.1 eV too narrow, and can close."], "caution": "Some of these results are doubtful; see the notes after them.", "structure": {"cell": {"a": 10.737, "b": 5.263, "c": 5.166, "beta": 117.81}, "sites": [["Cu", "4c", 0.1166, 0, 0.8531], ["B", "4c", 0.1214, 0.4779, 0.3818], ["Se", "2a", 0, 0.6847, 0], ["Se", "4c", 0.2494, 0.233, 0.2929], ["S", "2b", 0, 0.29, 0.5]], "relaxed_in": "r²SCAN", "starting_structure": "a calculated one from the Open Quantum Materials Database"}, "values": {"electronic_permittivity": 7.62, "refractive_index": 2.76, "principal_refractive_indices": [2.72, 2.779, 2.78], "birefringence": 0.06, "reflectance_below_the_gap": 0.219, "electronic_polarisability_Å3_per_formula_unit": 21.2, "electronic_permittivity_tensor": [[7.41, 0, 0.06], [0, 7.73, 0], [0.06, 0, 7.71]], "born_charges_e": [{"site": "Cu", "mean": 0.7, "tensor": [[0.61, 0.1, -0.14], [0.01, 0.77, 0.17], [-0.13, -0.01, 0.73]]}, {"site": "B", "mean": 1.65, "tensor": [[1.71, 0.08, 0.15], [0.03, 1.59, 0.08], [0.11, -0.14, 1.63]]}, {"site": "Se1", "mean": -1.15, "tensor": [[-0.78, 0, -0.01], [0, -1.0, 0], [-0.12, 0, -1.65]]}, {"site": "Se2", "mean": -1.09, "tensor": [[-1.01, 0.33, -0.17], [0.36, -1.3, 0.22], [-0.12, 0.15, -0.97]]}, {"site": "S", "mean": -1.37, "tensor": [[-1.85, 0, 0.33], [0, -1.14, 0], [0.4, 0, -1.12]]}]}, "ground_state": {"method": "r²SCAN", "program": "dft", "energy_above_hull_meV_per_atom": 43, "magnetic_order": "none"}, "notes_on_the_results": {"notes": ["The field's k-mesh was a little too coarse. So HSE06's response is corrected by two thirds of the change that r²SCAN shows from that mesh to a converged one, since HSE06's electronic permittivity changed by about that share in our tests. Uncorrected, the mean electronic permittivity is 7.53."]}, "run_times": {"this_property": ["HSE06 single point (8 atoms, 32 k-points): 14 s on 16 vCPUs (AMD EPYC).", "HSE06 DFPT permittivity and Born charges with their ground state (8 atoms, 32 k-points): 6.8 min on 16 vCPUs (AMD EPYC).", "HSE06 DFPT permittivity and Born charges with their ground state (8 atoms, 135 k-points): 17 min on 32 vCPUs (AMD EPYC).", "r²SCAN DFPT permittivity and Born charges with their ground state (8 atoms, 32 k-points): 89 s on 4 vCPUs (AMD EPYC).", "r²SCAN DFPT permittivity and Born charges with their ground state (8 atoms, 135 k-points): 1.8 min on 16 vCPUs (AMD EPYC).", "r²SCAN DFPT permittivity and Born charges with their ground state (8 atoms, 135 k-points, further k-points of its own for the field's response): 26 s on 16 vCPUs (AMD EPYC).", "Together these used 12 vCPU-hours."]}}